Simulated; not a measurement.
{"formula": "SrCa2S3", "space_group": "Immm", "property": "band gap under pressure", "method": {"name": "r²SCAN, from cells of slightly less and more volume with the shape and atoms relaxed, at 0 K", "program": "dft", "known_error": "In our tests of r²SCAN on nine mostly stiff crystals without moments, the gap's dE/d ln V was on average 1.0 eV from the measured one and its dE/dP 7 meV per GPa, though a soft crystal's error per GPa can be many times that."}, "notes": ["The remaining notes are on the crystal's structure and ground state.", "The gap in r²SCAN is typically 20 to 30% too narrow, by our tests."], "caution": "The crystal's structure or ground state is in some doubt; see the notes after the results.", "values": {"gap_slope_with_pressure_meV_per_GPa": -37.4, "gap_slope_with_log_volume_eV": 2.16, "least_direct_gap_slope_with_log_volume_eV": 1.43, "hydrostatic_bulk_modulus_GPa": 57.8}, "structure": {"cell": {"a": 4.104, "b": 5.835, "c": 12.338}, "sites": [["Sr", "2a", 0, 0, 0], ["Ca", "4i", 0, 0, 0.3333], ["S", "2d", 0.5, 0, 0.5], ["S", "4j", 0.5, 0, 0.1744]], "relaxed_in": "r²SCAN", "starting_structure": "a calculated one from the Alexandria database"}, "ground_state": {"method": "r²SCAN", "program": "dft", "energy_above_hull_meV_per_atom": 18, "band_gap_eV": 2.84, "magnetic_order": "none"}, "notes_on_the_results": {"notes": ["With 2% less and more volume (steps of 0.02 in ln V), and the shape and atoms relaxed, the pressure changes by +1.20 and −1.11 GPa, which is a bulk modulus of 57.8 GPa. Each 1% of volume changes a by 0.33%, b by 0.34% and c by 0.33%.", "The r²SCAN gap changes by −45 meV when squeezed and by +42 meV when stretched, so dE/d ln V is 2.16 eV and dE/dP is −37.4 meV per GPa.", "The least direct gap changes by −30 meV when squeezed and by +27 meV when stretched, so its dE/d ln V is 1.43 eV and its dE/dP is −24.8 meV per GPa.", "The remaining notes are on the crystal's structure and ground state.", "Another structure of this formula, one from OQMD in space group P-3m1, lies 6 meV per atom below the crystal."]}, "run_times": {"this_property": ["r²SCAN relaxation in a fixed cell, 6 runs (6 atoms, 243 k-points): from 8 s (1 step) to 13 s (2 steps) on 4 vCPUs (AMD EPYC), summing to 62 s.", "r²SCAN single point with band energies, 3 runs (6 atoms, 64 k-points): from 7 s (bands at 32 k-points) to 9 s (bands at 60 k-points) on 4 vCPUs (AMD EPYC), summing to 24 s.", "Together these used 5.7 vCPU-minutes."]}}